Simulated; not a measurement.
{"formula": "Fe2Co3Pt2", "space_group": "C2/m", "property": "relaxed structure and formation energy", "method": {"name": "r²SCAN", "program": "dft", "known_error": "On magnetic metals in our tests, it missed measured formation enthalpies by 0.08 eV per atom and volumes by 2% on average. Its competing phases and elements may have used any of our builds. Put on one zero, their energies agreed within 0.13 meV per atom in nine of ten, but about one magnetic run in fifty ended in another state."}, "notes": ["A learned potential took the relaxation's first steps, and DFT finished it. No distortion of lower symmetry was looked for, except any that an order of spins or orbitals brings, so the crystal may be unstable against one.", "The values with spin–orbit coupling rest on a further run, with no atom moved and the spins started along c. All the others leave it out.", "The hull is built from a list of measured and predicted phases of these elements, in the same method. Most of those were relaxed by a learned potential and then loosely by DFT, which in a few left the potential's cell as it was.", "In our tests the cohesive energies of 22 transition metals missed by 0.4 eV per atom on average, and a compound carries its elements' errors in proportion.", "The states at the Fermi level are averaged over about 0.1 eV.", "A label such as Co1 counts that element's sites, in the structure's order.", "The formation energy is relative to ferromagnetic bcc Fe, ferromagnetic fcc Co (lower in r²SCAN than its usual form) and fcc Pt.", "Our list of phases has no other structure of this formula, so none was compared.", "r²SCAN puts the magnetic metals Cr, Fe and Co too low in energy beside many of their compounds, so one that has been made can seem unstable, most of all where that element is among its competing phases. In our tests, the formation energies of CoSb, Co₂P, Zr₂Co, HfCo₂, FeGe, FeSi and Cr₃Si lay about 0.1 to 0.2 eV per atom above measured ones, but those of Pt's alloys with Cr or Fe (CrPt₃, FePt, FePt₃ and Fe₃Pt) lay about as far below.", "r²SCAN can give a metal moments that are too large, or that the real one lacks, and can choose the wrong order."], "values": {"formation_energy_eV_per_atom": -0.125, "energy_above_hull_meV_per_atom": 109, "cohesive_energy_eV_per_atom": 5.11, "band_gap_eV": 0.0, "states_at_fermi_level_per_eV_per_atom": 0.53, "unenhanced_sommerfeld_coefficient_mJ_per_K2_per_mol_of_atoms": 1.24, "density_g_per_cm3": 12.61, "volume_Å3_per_atom": 12.77, "magnetic_order": "ferromagnetic", "kind_of_order_is_decided_in_this_method": true, "net_moment_μB_per_formula_unit": 12.41, "formation_energy_with_spin_orbit_eV_per_atom": -0.119, "band_gap_with_spin_orbit_eV": 0.0, "states_at_fermi_level_with_spin_orbit_per_eV_per_atom": 0.54, "dimensions_of_bonding": 3, "is_polar": false, "nearest_neighbours_Å": {"Fe–Co": 2.52, "Co–Co": 2.53, "Fe–Pt": 2.55}, "neighbours": {"Fe": "6 Co at 2.52 to 2.93 Å, 3 Pt (2 at 2.55 and 1 at 2.61 Å) and 3 Fe (1 at 2.58 and 2 at 2.71 Å) [cuboctahedron]", "Co1": "4 Co at 2.53 Å, 6 Pt (4 at 2.62 and 2 at 2.80 Å) and 2 Fe at 2.68 Å [cuboctahedron]", "Co2": "5 Fe (2 at 2.52, 2 at 2.57 and 1 at 2.93 Å), 3 Co (2 at 2.53 and 1 at 2.72 Å) and 4 Pt (2 at 2.60, 1 at 2.66 and 1 at 2.75 Å) [cuboctahedron]", "Pt": "3 Fe (2 at 2.55 and 1 at 2.61 Å), 7 Co at 2.60 to 2.80 Å and 2 Pt at 2.70 Å [cuboctahedron]"}, "lowest_mixture_of_other_formulas": [{"formula": "FeCoPt2", "space_group": "P4/mmm", "share_of_atoms": 0.476, "formation_energy_eV_per_atom": -0.293, "structure_is_from": "OQMD"}, {"formula": "FeCo", "space_group": "Pm-3m", "share_of_atoms": 0.333, "formation_energy_eV_per_atom": -0.219, "structure_is_from": "the Materials Project"}, {"formula": "Co3Pt", "space_group": "P6_3/mmc", "share_of_atoms": 0.191, "formation_energy_eV_per_atom": -0.117, "structure_is_from": "the Materials Project"}], "energy_above_that_mixture_meV_per_atom": 109}, "structure": {"cell": {"a": 8.763, "b": 3.44, "c": 5.999, "beta": 98.63}, "sites": [["Fe", "4i", 0.1331, 0, 0.4322], ["Co", "2a", 0, 0, 0], ["Co", "4i", 0.4347, 0, 0.2791], ["Pt", "4i", 0.285, 0, 0.8414]], "relaxed_in": "r²SCAN", "before_relaxation": {"source": "a calculated one from the Alexandria database", "space_group": "C2/m", "cell": {"a": 8.251, "b": 3.714, "c": 5.891, "beta": 99.01}, "sites": [["Fe", "4i", 0.1368, 0, 0.4265], ["Co", "2a", 0, 0, 0], ["Co", "4i", 0.4324, 0, 0.2962], ["Pt", "4i", 0.2862, 0, 0.8467]]}}, "run_times": {"relaxation_and_ground_state": ["The learned potential PET-OMat, first guess at the structure, which DFT may not use (7 atoms): 8 s on 4 vCPUs (Intel Xeon).", "r²SCAN single point, 18 runs: from 11 s (7 atoms, 360 k-points, light settings) to 79 s (7 atoms, 400 k-points, spin-polarised, light settings) on 4 vCPUs (AMD EPYC), summing to 8.3 min.", "r²SCAN single point, 25 runs (spin-polarised): from 9 s (14 atoms, 192 k-points, light settings) to 48 s (14 atoms, 540 k-points) on 16 vCPUs, summing to 8.0 min.", "r²SCAN relaxation, 7 runs (spin-polarised): from 17 s (7 atoms, 432 k-points, 5 steps) to 93 s (14 atoms, 288 k-points, 11 steps) on 16 vCPUs (AMD EPYC), summing to 5.7 min.", "r²SCAN single point with band energies, 2 runs (7 atoms, 980 k-points, bands at 321 k-points, spin-polarised): 17 to 26 s each on 16 vCPUs (AMD EPYC).", "r²SCAN single point with density of states (7 atoms, 225 k-points, 1,800-point k-mesh for the density of states, spin-polarised): 13 s on 16 vCPUs (AMD EPYC).", "r²SCAN+SOC single point with density of states (7 atoms, 225 k-points, 1,800-point k-mesh for the density of states): 29 s on 16 vCPUs (AMD EPYC).", "Together these used 4.6 vCPU-hours."]}}